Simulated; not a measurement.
{"formula": "Ba2BiSbO6", "space_group": "C2/m", "property": "point defect", "of": {"defect": "Ba on Bi's site"}, "method": {"name": "r²SCAN supercell at one k-point, searched from several starting structures in PBEsol, relaxed in VASP, given its energies by single points in our DFT code, corrected for its size, and set against HSE06's band edges", "program": "VASP 6.6.1 for the supercells' structures, with our DFT code for their energies, our DFT code for the band edges and the permittivity, and pydefect 0.10.1 for the correction", "known_error": "This sort of defect wasn't checked systematically, but donors' levels deeper than 0.1 eV were 0.4 eV from measured ones on average, and anion vacancies' 0.6 eV; formation energies were 0.5 eV off for Schottky and Frenkel pairs, nearly all in halides, and a like calculation of neutral oxygen vacancies was 0.8 eV off. All those tests but the oxygen vacancies' had VASP's energies for the supercells, and not our DFT code's. The cells weren't relaxed again in our DFT code, which would usually change the energies only slightly."}, "notes": ["Charges from +1 to −1 were calculated, in a supercell of 60 atoms whose images lie 10.5 Å apart. There, at one mean-value k-point, away from Γ, VASP relaxed eight defect structures with PBEsol, and then, with r²SCAN, the best at each charge that the defect held. A relaxation stops, often at its first step in the second functional, once it is predicted to gain under 4 meV more in the first or 8 meV in the second, and that gain is counted. One that runs out of steps may have up to 50 meV left. The size correction (after Kumagai and Oba) uses a static permittivity of 28 to 32 by axis.", "Only the nearest neighbours are listed, so longer bonds may be left out. In such a compound of Bi, HSE06's gap may be too wide as well as too narrow, and the levels' depths err with it. The edges' error also passes into the formation energies of charged states, and of those with a shallow or localised carrier.", "The remaining notes are on the crystal's structure and ground state.", "With spin–orbit coupling a gap in r²SCAN is usually too narrow, so it needn't be nearer the real one than the gap without."], "values": {"host_band_gap_eV": 2.81, "stable_charges": [0, -1], "transition_levels": [{"charges": "0/-1", "above_valence_band_eV": 0.01, "below_conduction_band_eV": 2.8, "kind": "shallow acceptor"}], "formation_energy_with_fermi_level_at_valence_band_top_eV": {"0": 0.95, "-1": 0.96}, "formation_energy_with_fermi_level_in_mid_gap_eV": -0.44, "growth_for_these_energies": {"favours_the_defect": "most", "chemical_potentials_from_elements_at_0_K_eV": {"Ba": -4.64, "Bi": -2.05}, "in_equilibrium_with": ["O₂ gas at 1000 K and 1 bar", "solid Ba₃Bi₂O₇ (structure by analogy)", "solid Ba₅Sb₂O₁₀ (structure by analogy)"]}, "opposite_growth": {"chemical_potentials_from_elements_at_0_K_eV": {"Ba": -4.41, "Bi": 0.0}, "in_equilibrium_with": ["elemental Bi", "solid BaSb₂O₆ from the Materials Project", "solid Bi₂O₃ from the Materials Project"], "adds_to_formation_energy_eV": 1.82}}, "structure": {"cell": {"a": 10.465, "b": 6.041, "c": 6.094, "beta": 125.32}, "sites": [["Ba", "4i", 0.2489, 0, 0.7459], ["Bi", "2a", 0, 0, 0], ["Sb", "2d", 0, 0.5, 0.5], ["O", "4i", 0.2692, 0, 0.2141], ["O", "8j", 0.0294, 0.2666, 0.2999]], "relaxed_in": "r²SCAN", "starting_structure": "a measured one from the Crystallography Open Database"}, "ground_state": {"method": "r²SCAN", "program": "our DFT code", "energy_above_hull_meV_per_atom": 0, "magnetic_order": "none"}, "notes_on_the_results": {"notes": ["Aligned by the mean electrostatic potential, HSE06's valence-band top lies 0.41 eV below r²SCAN's, and its conduction-band bottom 0.14 eV above r²SCAN's, whose gap is 2.25 eV with the supercell's settings. These values leave out spin–orbit coupling, which narrows the ground state's gap by 0.26 eV. Unless it is said below, a deep level stays put while those edges move, so its depth changes by that edge's shift.", "The formation energies and levels are from single points in our DFT code with r²SCAN, at the same k-point, on the structures that VASP relaxed: the perfect cell's and the defect's at a charge of −1. The elements' energies are our DFT code's too, as the chemical potentials are. The structures, the spins, the orbitals that decide which states count and the band masses are VASP's. So are r²SCAN's own gap and band edges above.", "The level (0/−1) is shallow: no deeper state of its hole was found by a search that began in PBEsol, and a hydrogen-like model with a calculated band mass of 0.75 free-electron masses binds it by roughly 0.011 eV.", "At a charge of −1, it has 6 O at 2.47 Å, where Bi had 6 O at 2.32 Å.", "O₂ is taken as no richer than at 1000 K and 1 bar, and all else is at 0 K. With the Fermi level less than 1.85 eV below the conduction-band bottom its energy is below zero, so it would form until it had pushed the Fermi level back.", "The remaining notes are on the crystal's structure and ground state.", "Without spin–orbit coupling, a wide gap in r²SCAN of an oxide of Bi is typically within about 10% of the measured edge of absorption."]}, "run_times": {"this_property": ["Our DFT code, r²SCAN single point, 3 runs: from 8 s (10 atoms, 4×4×4 k-mesh) to 53 s (60 atoms, 1 k-point, charged cell) on 4 vCPUs, summing to 77 s.", "Our DFT code, HSE06 single point with band energies (10 atoms, 4×4×4 k-mesh, bands at 3 k-points): 40 s on 16 vCPUs (AMD EPYC).", "Our DFT code, r²SCAN single point with band energies (10 atoms, 5×5×5 k-mesh, bands at 4 k-points): 10 s on 4 vCPUs (AMD EPYC).", "Our DFT code, r²SCAN DFPT Γ-point phonons, permittivity and Born charges with their ground state (10 atoms, 4×4×4 k-mesh, further k-points of its own for the field's response): 22 s on 16 vCPUs (AMD EPYC).", "pydefect, finite-size charge corrections, 8 runs: 2 to 3 s each on 4 vCPUs, summing to 18 s.", "Its runs, timed or not, include those on the perfect crystal, and any on an element, but not those behind its hull of competing phases."]}}